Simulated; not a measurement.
{"formula": "SrRuIrSi2", "space_group": "I-4m2", "property": "Mössbauer parameters", "of": {"nucleus": "193Ir"}, "method": {"name": "r²SCAN", "program": "dft", "known_error": "These runs use's own PAW data, which differ from the ground state's."}, "notes": ["Spin–orbit coupling is left out, which can move the gradients at and beside Ir. In our tests it moved some heavy elements' by next to nothing, and Bi's in Bi₂Se₃ by over half."], "structure": {"cell": {"a": 4.184, "c": 10.329}, "sites": [["Sr", "2a", 0, 0, 0], ["Ru", "2c", 0, 0.5, 0.25], ["Ir", "2d", 0, 0.5, 0.75], ["Si", "4e", 0, 0, 0.3591]], "relaxed_in": "r²SCAN", "starting_structure": "a calculated one from the Alexandria database"}, "values": {"sites": {"Ir": {"isomer_shift_mm_per_s": 0.07, "quadrupole_splitting_mm_per_s": 2.71, "Vzz_1e21_V_per_m2": 17.6, "asymmetry": 0, "Vzz_axis": "along c"}}}, "ground_state": {"method": "r²SCAN", "program": "dft", "energy_above_hull_meV_per_atom": 0, "magnetic_order": "none"}, "notes_on_the_results": {"notes": ["The parameters are for atoms at rest. Velocities are for the γ ray of 73 keV. The splitting has the sign of eQVzz, for the ground level's tabulated quadrupole moment Q of +751 mb (Stone, IAEA, INDC(NDS)-0833, 2021).", "By Löwdin's projections in the DFT code, Ir's d orbitals hold 8.11 electrons, and dxy + dx²−y² − (dxz + dyz)/2 − dz² is −0.20, with z along the axis of Vzz. These counts move charge from anions to cations, so they compare only between sites with like neighbours, and to about 0.03 electron. A positive imbalance makes Vzz more positive, but uneven p orbitals, which aren't counted, often outweigh it.", "The isomer shift is against Ir metal, from the density at the nucleus by a straight line that is fitted to the measured shifts of 7 sites. So few sites make the known error itself unsure, and five of them are complex ions, which we calculated in salts of our own choice."]}, "run_times": {"this_property": ["r²SCAN single point with electric field gradients (5 atoms, 4,608 k-points): 2.0 min on 4 vCPUs (Intel Xeon).", "r²SCAN single point with electric field gradients on a coarser k-mesh as a check (5 atoms, 2,025 k-points): 11 s on 4 vCPUs (AMD EPYC).", "r²SCAN single point (5 atoms, 972 k-points): 15 s on 4 vCPUs (AMD EPYC).", "Together these used 9.6 vCPU-minutes."]}}